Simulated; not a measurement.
{"material": "amorphous SiO₂/largely crystalline HfO₂ with an oxide layer of 75% Ac and 25% Y", "family": "dipole layers between amorphous silica and largely crystalline hafnia", "design": {"dopant": "Y", "codopant": "Ac", "share": 75}, "added_cations_1e14_per_cm2": {"Ac": 5.44, "Y": 1.81}, "method": "Learned potentials made this structure. NEP89 quenched the two films, and PET-MAD relaxed them, and then, with every mass set to 25 u, melted the middle of the stack at 5000 K, held it at 3200 K for 4.5 ps, cooled it to 1400 K in 9 ps and then to 100 K, and relaxed it. r²SCAN at 500 eV (PAW, Γ point, dipole correction) then relaxed it for up to 12 steps, towards 0.12 eV/Å. Atoms tagged 0 stayed where the potentials put them, and those tagged 2 moved as one body. The undoped stacks' and crystalline oxides' values were calculated beforehand in the DFT code, with the same PAW files. A threshold shift is the vacuum step of a blank, which is the same stack with a layer of HfO₂, less this stack's.", "check_against_measurements": "This method missed its check: for six elements, differences between mean shifts were 0.32 V off, where 0.25 was allowed and predicting no change gives 0.44. That supports a large change's direction, and not its size. The other quantities are unchecked. No measured shift was compared for Ac. Measured with Y alone, in other stacks: −0.14 V for 0.1 nm of its oxide, and −0.22 V for 0.7 nm (Zheng et al., IEEE Transactions on Electron Devices, 2022).", "limits": "There is no silicon channel, gate metal or fixed charge, and the layer was put at the interface by hand. The potentials have no explicit long-range electrostatics. PET-MAD's energies favour large dipoles more than r²SCAN's do, so it probably exaggerates differences between layers. The slab's free faces can set its gap. The melt's height is fixed by an assumed volume for each oxide, which the added thickness mostly repeats.", "note": "This is one small glass. Its step scatters from glass to glass by 0.6 to 1.2 V, depending on the layer, so only the mean of many is a prediction. A state's shares are as the DFT code divides it among the atoms, and another division would give other shares.", "zero_of_the_shifts": "The blank only adds HfO₂ to HfO₂, which should shift nothing, yet its vacuum step lies 0.26 ± 0.05 V from that of the stack with no layer, for an unknown cause. So the zero of these shifts is unsure by about that much, and those from the blank were mostly more negative than the measured ones.", "threshold_shift_of_all_cells_V": {"mean": -0.555, "standard_error": 0.07, "cells": 128, "mean_from_the_stack_with_no_layer": -0.291}, "r2SCAN": {"vacuum_step_hafnia_less_silica_eV": 0.233, "slab_gap_eV": 2.152, "highest_filled_state_shares": {"O": 0.94, "Si": 0.0, "Hf": 0.05, "Ac": 0.0, "Y": 0.0}, "lowest_empty_state_shares": {"O": 0.48, "Si": 0.51, "Hf": 0.0, "Ac": 0.0, "Y": 0.0}, "threshold_shift_V": -2.178, "largest_force_left_eV_per_angstrom": 0.48, "dopants": {"Ac": {"effective_coordination_number": 5.96, "oxygen_bond_angstrom": 2.553, "share_of_its_oxygens_on_Si": 0.57, "share_of_its_oxygens_on_Hf": 0.46}, "Y": {"effective_coordination_number": 5.17, "oxygen_bond_angstrom": 2.259, "share_of_its_oxygens_on_Si": 0.3, "share_of_its_oxygens_on_Hf": 0.6}}, "Si_O_Si_bridges": 40, "oxygens_on_one_Si": 15, "O_O_bonds": 0}, "structure_from_the_learned_potentials": {"cell_angstrom": [10.5, 10.5, 30.0], "elements": "O O O O O Si Si O Si Si Si Si O O O O O O Si O O O Si O Si Si O Si Si O O O O O O Si O O O O Si O O O O Si Si Si O O O Si Si Si O O O O O O O Si O O O Si O O Si Si O O Hf Hf O Hf Hf O Hf O O O O O Hf O O O O Hf O O Hf Hf Hf Hf Hf O Hf O O Hf Hf O O O O O O O O Hf O O Hf O Hf O O O O O Hf O O Hf O O O O O Hf O O O O Hf O Hf O O O Hf O O O O O O O Ac O Ac O Ac Ac Ac O Ac O Y Y O O", "tags": "11100010101011010011110001001100010111001110101101010011110111000111000021212112221112111112212111112221211122222222222121111112212221112112122211111111111111111111", "positions_angstrom": [[7.508, 0.67, 10.181], [1.917, 5.937, 10.74], [7.391, 0.293, 12.756], [3.056, 2.138, 5.445], [9.836, 2.84, 7.738], [6.588, 8.017, 8.694], [8.455, 10.174, 13.878], [6.633, 6.939, 7.49], [2.717, 7.186, 10.035], [5.746, 5.693, 7.002], [5.4, 3.501, 11.436], [9.728, 3.36, 6.183], [9.32, 9.068, 13.169], [1.348, 0.66, 13.472], [7.892, 8.933, 8.54], [2.654, 10.402, 11.323], [4.562, 0.267, 6.612], [6.863, 2.815, 7.678], [5.584, 6.723, 11.294], [0.8, 1.672, 15.856], [9.115, 2.103, 11.602], [6.556, 7.343, 10.127], [1.737, 2.535, 6.278], [1.404, 1.349, 7.355], [3.181, 6.99, 6.858], [0.331, 5.606, 10.335], [0.522, 5.616, 8.687], [4.098, 9.515, 7.479], [0.344, 1.562, 14.33], [1.567, 8.59, 12.993], [2.936, 9.624, 8.63], [5.341, 8.984, 8.368], [10.031, 4.957, 6.308], [1.604, 8.399, 10.141], [1.696, 6.51, 6.457], [1.981, 9.997, 9.904], [4.06, 7.229, 10.974], [1.256, 8.384, 15.674], [3.284, 7.019, 8.492], [5.412, 4.876, 8.364], [2.352, 10.025, 12.902], [0.846, 0.714, 9.625], [5.744, 5.092, 11.297], [1.871, 3.975, 7.047], [4.07, 3.286, 12.226], [6.883, 3.196, 6.083], [9.768, 3.453, 12.294], [3.436, 4.109, 16.475], [3.531, 8.483, 6.356], [1.995, 4.272, 15.696], [0.426, 2.668, 5.323], [1.617, 7.603, 14.288], [5.512, 3.273, 8.478], [0.095, 1.511, 8.31], [7.546, 9.562, 15.058], [6.164, 7.269, 12.666], [0.149, 4.126, 11.08], [0.37, 2.992, 13.45], [6.562, 4.777, 5.953], [3.627, 9.969, 13.858], [9.298, 1.034, 14.292], [8.252, 10.365, 9.068], [9.449, 0.382, 8.212], [4.343, 6.039, 6.278], [8.344, 2.953, 5.475], [7.644, 1.457, 11.703], [5.452, 2.79, 9.975], [0.575, 6.324, 14.106], [0.892, 5.282, 7.148], [4.426, 1.811, 6.236], [4.299, 2.592, 7.659], [5.72, 2.302, 5.388], [7.415, 1.854, 24.247], [0.46, 9.642, 20.066], [2.162, 0.71, 24.667], [0.117, 5.347, 19.598], [3.914, 1.861, 24.247], [5.585, 9.299, 20.975], [7.499, 6.546, 17.171], [2.159, 5.964, 24.675], [0.412, 3.114, 22.668], [9.162, 8.404, 24.616], [0.175, 3.554, 18.795], [1.678, 4.482, 20.725], [3.95, 0.271, 20.508], [5.667, 0.71, 24.67], [4.099, 0.08, 18.655], [6.846, 7.122, 20.215], [0.398, 0.879, 19.209], [7.412, 1.624, 20.719], [7.339, 0.265, 19.136], [0.41, 5.639, 22.86], [3.91, 7.114, 24.244], [10.308, 8.545, 17.163], [9.163, 9.772, 23.138], [7.38, 5.085, 19.915], [7.71, 8.893, 19.847], [5.545, 5.137, 21.045], [0.685, 2.516, 20.553], [7.042, 3.171, 19.6], [9.16, 5.962, 24.677], [0.412, 1.857, 24.247], [5.664, 9.775, 23.142], [5.368, 1.624, 20.892], [5.662, 5.966, 24.674], [0.939, 6.381, 17.998], [3.672, 7.158, 19.788], [2.603, 1.853, 20.463], [7.415, 0.389, 22.849], [5.662, 3.152, 24.622], [9.163, 3.149, 24.63], [2.161, 9.778, 23.138], [2.159, 8.405, 24.61], [0.411, 8.365, 22.657], [7.413, 7.111, 24.247], [0.411, 0.392, 22.852], [9.162, 4.521, 23.155], [7.422, 3.112, 22.668], [5.658, 8.406, 24.616], [3.478, 5.322, 17.587], [3.913, 8.366, 22.658], [9.126, 3.848, 16.124], [5.019, 7.229, 21.105], [3.888, 8.233, 16.746], [1.505, 8.947, 18.344], [7.093, 10.433, 16.95], [6.314, 5.318, 18.172], [7.417, 8.361, 22.66], [3.911, 5.638, 22.861], [8.678, 4.344, 13.041], [3.916, 0.392, 22.854], [5.662, 4.526, 23.152], [2.164, 3.151, 24.622], [8.847, 5.668, 18.51], [9.188, 4.929, 20.968], [9.301, 2.042, 20.925], [0.41, 7.113, 24.244], [3.09, 6.905, 14.262], [2.857, 7.237, 17.989], [9.161, 0.705, 24.668], [9.094, 9.811, 21.037], [7.414, 5.638, 22.86], [2.159, 4.524, 23.151], [3.914, 3.114, 22.665], [5.342, 10.486, 16.106], [7.151, 8.438, 17.802], [6.924, 6.081, 15.332], [3.595, 2.75, 17.347], [9.601, 8.293, 19.14], [9.711, 6.544, 10.924], [3.07, 0.305, 16.667], [9.298, 7.102, 16.221], [4.16, 3.567, 19.665], [9.339, 10.231, 17.013], [8.703, 6.835, 13.105], [5.157, 8.335, 14.721], [6.98, 3.603, 15.133], [4.491, 4.157, 15.226], [2.644, 4.677, 13.4], [6.623, 2.639, 12.128], [0.113, 5.286, 16.183], [9.664, 1.972, 17.37], [2.215, 9.696, 21.038], [7.533, 1.831, 16.694]]}, "structure_after_r2SCAN": {"cell_angstrom": [10.5, 10.5, 30.0], "elements": "O O O O O Si Si O Si Si Si Si O O O O O O Si O O O Si O Si Si O Si Si O O O O O O Si O O O O Si O O O O Si Si Si O O O Si Si Si O O O O O O O Si O O O Si O O Si Si O O Hf Hf O Hf Hf O Hf O O O O O Hf O O O O Hf O O Hf Hf Hf Hf Hf O Hf O O Hf Hf O O O O O O O O Hf O O Hf O Hf O O O O O Hf O O Hf O O O O O Hf O O O O Hf O Hf O O O Hf O O O O O O O Ac O Ac O Ac Ac Ac O Ac O Y Y O O", "tags": "11100010101011010011110001001100010111001110101101010011110111000111000021212112221112111112212111112221211122222222222121111112212221112112122211111111111111111111", "positions_angstrom": [[7.658, 0.666, 10.27], [2.017, 6.016, 10.689], [7.519, 0.758, 12.954], [3.056, 2.138, 5.445], [9.836, 2.84, 7.738], [6.588, 8.017, 8.694], [8.723, 10.274, 13.592], [6.633, 6.939, 7.49], [2.781, 7.3, 10.042], [5.746, 5.693, 7.002], [5.403, 3.461, 11.422], [9.728, 3.36, 6.183], [9.195, 9.308, 12.414], [1.98, 0.897, 13.616], [7.892, 8.933, 8.54], [2.808, 10.526, 11.237], [4.562, 0.267, 6.612], [6.863, 2.815, 7.678], [5.597, 6.726, 11.261], [1.069, 1.872, 15.853], [9.329, 2.208, 11.533], [6.575, 7.224, 10.049], [1.737, 2.535, 6.278], [1.404, 1.349, 7.355], [3.181, 6.99, 6.858], [0.423, 5.658, 10.334], [0.522, 5.616, 8.687], [4.098, 9.515, 7.479], [0.726, 1.659, 14.305], [1.72, 8.838, 12.987], [2.936, 9.624, 8.63], [5.341, 8.984, 8.368], [10.031, 4.957, 6.308], [1.635, 8.475, 10.178], [1.696, 6.51, 6.457], [2.019, 10.064, 9.918], [4.136, 7.42, 10.938], [1.664, 8.44, 15.604], [3.284, 7.019, 8.492], [5.412, 4.876, 8.364], [2.714, 10.145, 12.846], [0.865, 0.756, 9.624], [5.379, 5.1, 11.262], [1.871, 3.975, 7.047], [4.221, 3.005, 12.33], [6.883, 3.196, 6.083], [9.988, 3.526, 12.284], [3.879, 4.391, 16.108], [3.531, 8.483, 6.356], [2.373, 4.39, 15.464], [0.426, 2.668, 5.323], [1.918, 7.718, 14.164], [5.512, 3.273, 8.478], [0.095, 1.511, 8.31], [8.086, 9.448, 14.823], [6.353, 7.187, 12.564], [0.367, 4.179, 11.063], [0.624, 3.055, 13.387], [6.562, 4.777, 5.953], [4.083, 9.933, 13.626], [9.802, 0.904, 14.108], [8.351, 10.305, 9.167], [9.449, 0.382, 8.212], [4.343, 6.039, 6.278], [8.344, 2.953, 5.475], [7.826, 1.652, 11.674], [5.357, 2.766, 9.947], [0.865, 6.457, 13.97], [0.892, 5.282, 7.148], [4.426, 1.811, 6.236], [4.299, 2.592, 7.659], [5.72, 2.302, 5.388], [7.863, 2.019, 24.02], [0.905, 9.82, 19.89], [2.61, 0.876, 24.44], [0.565, 5.55, 19.462], [4.362, 2.026, 24.02], [6.014, 9.396, 20.726], [7.931, 6.628, 17.04], [2.607, 6.129, 24.448], [0.86, 3.279, 22.441], [9.61, 8.569, 24.389], [0.65, 3.774, 18.598], [2.082, 4.696, 20.577], [4.426, 0.455, 20.274], [6.115, 0.876, 24.443], [4.678, 0.718, 18.418], [7.257, 7.212, 20.012], [0.884, 1.046, 19.042], [7.929, 1.694, 20.537], [7.791, 0.366, 18.925], [0.857, 5.805, 22.633], [4.358, 7.279, 24.018], [10.712, 8.619, 17.061], [9.61, 9.937, 22.911], [7.841, 5.19, 19.771], [8.121, 9.004, 19.689], [5.967, 5.227, 20.812], [1.215, 2.728, 20.33], [7.517, 3.26, 19.416], [9.608, 6.127, 24.451], [0.859, 2.022, 24.021], [6.111, 9.94, 22.915], [5.897, 1.685, 20.786], [6.11, 6.132, 24.447], [1.325, 6.552, 17.835], [4.103, 7.346, 19.561], [3.104, 2.046, 20.262], [7.862, 0.554, 22.623], [6.109, 3.318, 24.395], [9.611, 3.314, 24.403], [2.609, 9.943, 22.911], [2.607, 8.57, 24.384], [0.859, 8.531, 22.431], [7.86, 7.276, 24.02], [0.859, 0.558, 22.625], [9.61, 4.686, 22.928], [7.869, 3.277, 22.442], [6.106, 8.572, 24.39], [3.894, 5.54, 17.28], [4.361, 8.531, 22.432], [9.403, 4.013, 16.121], [5.417, 7.321, 20.891], [4.26, 8.521, 16.669], [1.923, 9.1, 18.215], [7.561, 10.469, 16.735], [6.749, 5.317, 17.974], [7.865, 8.526, 22.433], [4.359, 5.804, 22.635], [8.918, 4.422, 13.045], [4.363, 0.557, 22.627], [6.11, 4.692, 22.925], [2.612, 3.317, 24.395], [9.273, 5.814, 18.392], [9.623, 5.084, 20.805], [9.787, 2.245, 20.626], [0.858, 7.278, 24.017], [3.378, 7.048, 14.029], [3.231, 7.408, 17.795], [9.609, 0.871, 24.441], [9.484, 10.041, 20.83], [7.862, 5.803, 22.634], [2.607, 4.69, 22.924], [4.362, 3.279, 22.438], [5.853, 10.52, 15.82], [7.565, 8.511, 17.664], [7.322, 6.262, 15.201], [4.267, 2.985, 16.831], [10.046, 8.39, 19.059], [9.796, 6.575, 10.904], [3.578, 0.501, 16.372], [9.712, 7.184, 16.09], [4.888, 3.546, 19.184], [9.751, 10.303, 16.898], [8.95, 7.003, 13.176], [5.526, 8.27, 14.646], [7.257, 3.714, 15.065], [4.861, 4.606, 14.834], [2.879, 4.788, 13.132], [6.885, 2.941, 11.85], [0.498, 5.325, 16.091], [9.976, 2.118, 17.361], [2.683, 9.872, 20.822], [7.928, 1.87, 16.514]]}, "run_times": ["melt and quench of 2 cells with the learned potential PET-MAD, 64 runs (164 atoms): 2,298 to 8,428 s each on 4 vCPUs (AMD EPYC, Intel Xeon).", "r²SCAN relaxation, 128 runs (164 atoms): 363 to 3,059 s each on 16 vCPUs (AMD EPYC, Intel Xeon).", "HSE06 single point, 4 runs (164 atoms): 1,008 to 1,417 s each on 16 vCPUs (AMD EPYC, Intel Xeon)."]}